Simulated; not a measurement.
{"material": "amorphous Zn₅₉Sn₂₄In₁₇ oxide", "family": "amorphous oxide semiconductors", "design": {"base": "Zn", "second": "Sn", "second_percent": 24, "third": "In", "third_percent": 17, "fourth": null, "fourth_percent": 0}, "nominal_atomic_percent": {"In": 7.31, "O": 56.99, "Sn": 10.32, "Zn": 25.38}, "method": "One cell of this glass, which learned potentials quenched from the melt and DFT then relaxed. One cell's values scatter about the glass's. Springs kept the hot anions from pairing. So fast a quench leaves more disorder than a real glass has, and the composition may really crystallise or unmix. VASP then calculated the cells in r²SCAN+rVV10 at one k-point, without spin. A cell counts as relaxed if no force is over 0.15 eV/Å. A learned potential proposes how the ions follow a strain or a field, and directions in which it slides are pinned. That can leave one cell's modulus a fifth too high. The moduli are Voigt's averages, an upper bound. Neighbours are counted within 1.32 times the cation's usual distance to its three nearest anions, and their means are over the cations. The mean bond length averages each kind of bond's median. The formation energy is from the elements' crystals and molecules, whose runs had their own cutoff and k-meshes, with no correction. The electrons' responses are plain r²SCAN's. The spectrum is of independent electrons on a finer mesh, with the empty bands raised by HSE06's shift. Tauc's line is fitted where α is 30,000 to 200,000 per cm, and no gap is given where it ends well below the cells' lowest transitions. The index is at 633 nm, from ε∞ in a finite field, with that spectrum's dispersion.", "check_against_measurements": {"summary": "Against measurements on dense films and bulk glasses of oxides and oxynitrides, this method's mean error, and its root-mean-square error in a change, were: density 1% low and 5% (45 cases); Young's modulus 18% low and 21% (29 cases); index 1% high and 3% (34 cases); dielectric constant κ 3% low and 37% (76 cases); Tauc gap 13% low and 23% (31 cases, and 1 with no value). Over amorphous materials of all sorts, they were 1% high and 2% for 50 bond lengths, and 1% high and 13% for 53 coordination numbers. No formation energy or thermal conductivity was compared.", "properties": {"density": {"bar": "met", "least_change_taken_as_resolved": "12%"}, "Young's modulus": {"bar": "missed, with an error in a change of 21% (23% among films), against a bar of 11% and 64% for predicting no change", "least_change_taken_as_resolved": "26%"}, "refractive index": {"bar": "missed, with an error in a change of 4.1% among films, against a bar of 3.5% and 19% for predicting no change", "least_change_taken_as_resolved": "7%"}, "dielectric constant κ": {"bar": "missed, with an error in a change of 37% (45% among films), against a bar of 15% and 90% for predicting no change", "least_change_taken_as_resolved": "57%"}, "mean bond length": {"bar": "missed, with an error in a change of 2.7% among films, against a bar of 2% and 22% for predicting no change", "least_change_taken_as_resolved": "4%"}, "mean coordination number": {"bar": "missed, with an error in a change of 13% (15% among films), against a bar of 10% and 69% for predicting no change", "least_change_taken_as_resolved": "17%"}}}, "atoms_in_the_cell": {"In": 8, "O": 57, "Sn": 10, "Zn": 25}, "density_g_per_cm3": 6.292, "mean_coordination": 4.93, "mean_bond_length_angstrom": 2.051, "formation_energy_ev_per_atom": -1.634, "failures": ["It gave no elastic constants. They came out unstable, which this method's noise can cause."], "structure_from_the_learned_potential": {"cubic_cell_side_angstrom": 10.75, "positions_angstrom": {"In": [[7.855, 6.012, 8.653], [5.182, 8.14, 0.202], [6.891, 2.728, 4.69], [6.92, 8.883, 3.281], [5.627, 8.059, 7.492], [3.798, 4.636, 5.536], [0.54, 7.873, 9.73], [10.013, 5.338, 1.004]], "O": [[9.858, 7.076, 8.32], [4.838, 10.122, 10.074], [6.168, 6.99, 3.928], [8.219, 10.351, 10.132], [6.605, 7.811, 9.38], [3.799, 6.693, 10.186], [6.417, 10.339, 1.771], [10.323, 3.999, 5.879], [2.536, 1.252, 9.468], [3.119, 0.479, 6.906], [6.949, 1.841, 10.744], [9.965, 8.623, 0.51], [7.025, 1.975, 2.732], [1.677, 6.748, 7.919], [5.227, 1.982, 8.934], [8.144, 1.515, 8.337], [1.086, 8.935, 6.017], [7.315, 4.002, 6.323], [9.334, 4.31, 8.365], [9.03, 9.433, 3.564], [4.186, 6.389, 7.03], [1.101, 2.993, 0.222], [4.213, 8.727, 5.431], [4.027, 0.552, 3.873], [4.029, 3.86, 7.412], [0.763, 0.95, 4.787], [8.592, 1.533, 5.331], [0.139, 4.273, 2.743], [3.034, 5.301, 2.101], [10.325, 6.501, 5.677], [3.6, 4.017, 10.025], [9.084, 9.756, 7.028], [6.113, 4.602, 1.306], [7.934, 4.656, 3.681], [6.112, 10.177, 7.429], [7.148, 6.813, 6.826], [1.434, 8.18, 2.648], [1.932, 0.739, 1.972], [9.394, 6.604, 2.667], [2.776, 6.367, 4.755], [5.32, 4.225, 4.263], [3.576, 8.716, 7.985], [1.025, 6.152, 0.182], [9.738, 0.911, 2.112], [2.383, 3.375, 4.537], [6.469, 10.192, 4.766], [1.518, 4.259, 8.155], [4.026, 8.33, 2.023], [0.104, 1.529, 7.708], [6.907, 7.8, 1.443], [9.103, 3.381, 0.721], [5.594, 1.788, 6.072], [0.666, 9.811, 8.772], [6.657, 4.229, 9.186], [8.495, 6.127, 10.643], [2.221, 8.945, 10.74], [4.392, 2.44, 1.358]], "Sn": [[0.012, 5.42, 7.37], [2.643, 7.775, 6.375], [6.427, 0.395, 9.208], [3.242, 5.474, 8.638], [2.879, 10.061, 9.225], [7.963, 0.714, 1.316], [5.434, 3.362, 10.554], [9.67, 0.101, 8.557], [10.273, 8.359, 2.452], [4.73, 0.003, 5.677]], "Zn": [[5.226, 1.002, 2.465], [4.244, 7.518, 3.784], [7.691, 10.723, 6.135], [4.588, 4.238, 2.502], [9.737, 5.238, 4.263], [5.98, 3.272, 7.494], [3.525, 2.078, 7.924], [2.193, 4.54, 0.543], [1.233, 0.039, 6.478], [2.697, 1.779, 0.588], [8.351, 3.192, 9.67], [0.976, 2.627, 9.063], [6.895, 5.676, 5.264], [8.166, 8.09, 10.703], [7.702, 3.65, 2.006], [2.615, 7.104, 1.15], [8.955, 2.89, 6.838], [10.711, 2.518, 1.705], [2.365, 1.466, 3.7], [7.178, 6.116, 2.348], [2.504, 9.687, 1.941], [9.723, 0.535, 4.081], [10.036, 8.186, 6.525], [1.739, 5.049, 3.527], [0.784, 2.712, 5.465]]}}, "structure_relaxed_by_dft": {"cubic_cell_side_angstrom": 10.708, "positions_angstrom": {"In": [[7.833, 5.992, 8.635], [5.178, 8.135, 0.231], [6.871, 2.739, 4.65], [6.884, 8.834, 3.269], [5.608, 8.04, 7.463], [3.794, 4.613, 5.536], [0.514, 7.852, 9.709], [10.009, 5.227, 1.003]], "O": [[9.801, 7.068, 8.282], [4.803, 10.093, 10.044], [6.13, 6.949, 3.917], [8.208, 10.299, 10.064], [6.59, 7.792, 9.356], [3.798, 6.691, 10.16], [6.396, 10.258, 1.717], [10.299, 3.993, 5.845], [2.504, 1.264, 9.405], [3.089, 0.505, 6.824], [6.906, 1.811, 10.702], [9.931, 8.615, 0.547], [6.994, 1.924, 2.72], [1.666, 6.746, 7.909], [5.196, 1.968, 8.888], [8.109, 1.519, 8.286], [1.05, 8.887, 5.975], [7.296, 4.001, 6.3], [9.331, 4.297, 8.341], [8.986, 9.341, 3.623], [4.186, 6.385, 7.016], [1.079, 3.034, 0.203], [4.18, 8.696, 5.395], [3.952, 0.489, 3.785], [4.046, 3.864, 7.41], [0.756, 0.942, 4.754], [8.554, 1.545, 5.304], [0.166, 4.186, 2.732], [3.023, 5.318, 2.132], [10.278, 6.484, 5.625], [3.589, 4.019, 10.005], [9.038, 9.749, 6.972], [6.102, 4.575, 1.293], [7.904, 4.593, 3.646], [6.075, 10.147, 7.389], [7.15, 6.815, 6.805], [1.445, 8.194, 2.681], [1.842, 0.84, 1.948], [9.392, 6.523, 2.656], [2.739, 6.327, 4.758], [5.298, 4.211, 4.247], [3.545, 8.714, 7.94], [1.026, 6.14, 0.191], [9.713, 0.813, 2.118], [2.371, 3.352, 4.578], [6.423, 10.176, 4.712], [1.532, 4.254, 8.071], [4.02, 8.355, 2.033], [0.106, 1.546, 7.636], [6.899, 7.744, 1.447], [9.095, 3.269, 0.715], [5.535, 1.8, 5.998], [0.651, 9.781, 8.742], [6.647, 4.218, 9.151], [8.505, 6.07, 10.619], [2.189, 8.95, 0.032], [4.37, 2.432, 1.353]], "Sn": [[0.014, 5.424, 7.322], [2.615, 7.752, 6.344], [6.398, 0.384, 9.171], [3.235, 5.474, 8.618], [2.847, 10.03, 9.203], [7.95, 0.689, 1.3], [5.42, 3.341, 10.503], [9.633, 0.114, 8.509], [10.236, 8.299, 2.486], [4.677, 0.008, 5.606]], "Zn": [[5.202, 0.963, 2.421], [4.205, 7.464, 3.76], [7.624, 0.001, 6.103], [4.575, 4.233, 2.49], [9.7, 5.159, 4.245], [5.979, 3.242, 7.465], [3.507, 2.079, 7.854], [2.206, 4.548, 0.573], [1.222, 0.018, 6.428], [2.693, 1.816, 0.546], [8.342, 3.164, 9.624], [0.94, 2.655, 9.016], [6.868, 5.673, 5.254], [8.157, 8.041, 10.677], [7.685, 3.589, 1.969], [2.596, 7.128, 1.171], [8.93, 2.886, 6.807], [0.061, 2.379, 1.731], [2.358, 1.538, 3.682], [7.172, 6.061, 2.341], [2.481, 9.73, 1.979], [9.676, 0.504, 4.097], [9.931, 8.162, 6.453], [1.716, 5.012, 3.548], [0.805, 2.658, 5.563]]}}, "run_times": ["melt and quench on the learned potential PET-MAD-S 1.6 (with VASP's single points, to correct its pressure), 6 runs (98 to 102 atoms): 2,561 to 7,299 s each on 16 vCPUs (AMD EPYC, Intel Xeon).", "r²SCAN+rVV10 relaxation in VASP, 6 runs (98 to 102 atoms): 1,149 to 8,983 s each on 16 vCPUs (AMD EPYC, Intel Xeon).", "r²SCAN response to a field in VASP, 4 runs (100 to 102 atoms): 1,860 to 4,781 s each on 16 vCPUs (AMD EPYC, Intel Xeon).", "r²SCAN+rVV10 force constants in VASP, 4 runs (100 to 102 atoms): 1,566 to 3,070 s each on 16 vCPUs (AMD EPYC, Intel Xeon).", "r²SCAN+rVV10 elastic constants in VASP, 5 runs (98 to 102 atoms): 2,288 to 5,538 s each on 16 vCPUs (AMD EPYC, Intel Xeon).", "HSE06 levels in VASP, 4 runs (100 to 102 atoms): 223 to 652 s each on 16 vCPUs (AMD EPYC, Intel Xeon).", "r²SCAN optical spectrum in VASP, 4 runs (100 to 102 atoms): 1,328 to 1,975 s each on 16 vCPUs (AMD EPYC, Intel Xeon).", "r²SCAN+rVV10 elastic constants in VASP, with no result: 4,490 s on 16 vCPUs (AMD EPYC)."]}